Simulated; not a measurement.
{"guest": "Zr", "face": "NbSi₂(10-12)", "about": "Zr in place of Nb, from the face inwards. That bears on whether it gathers at the face of a growing film of NbSi2, or is buried in it. The face was cut from the crystal with a = 4.81, c = 6.61 Å, with Si outermost.", "method": "Plane-wave PAW DFT in VASP 6.6.1, with its usual datasets at 450 eV. rev-vdW-DF2 made the structures, from the proposals of the learned potential PET-MAD. RPBE, BEEF-vdW and r²SCAN+rVV10 are single points on those, with all lengths scaled to each one's own lattice. The face is an ideal one, in a small cell with no other defect, and energies are electronic unless they say otherwise. The slab is Nb24Si52, 10.2 Å thick with its lowest 24 atoms held, in a cell of 1.02 nm² by 23.9 Å. Its k-mesh is 2×2 shifted for structures and 4×3 shifted for energies, which are extrapolated from a Gaussian smearing of 0.2 eV, and have a dipole correction. The slab's runs have no spin, and each state was tested for a magnet from one start in rev-vdW-DF2. As the clean slab relaxed, an atom moved by 0.39 Å from the ideal cut. Against rev-vdW-DF2's, lengths are +0.5% in RPBE, +0.0% in BEEF-vdW, -0.4% in r²SCAN+rVV10. The guest is counted from solid Zr, and the atom that it replaces from solid Nb, which needn't be in equilibrium with this compound.", "search": "One Nb atom was replaced in each of 4 of its planes. At each site, PET-MAD relaxed 32 starts up to 1.5 Å off the site, and DFT the lowest one or two that stayed within 2.4 Å of it and left the other atoms on theirs. Any structure in which whole planes of the film had slid was set aside, even if lower, since these values are for the unfaulted film. The guest may be lower between the atoms, on top of the face, or where a neighbour has filled the site, none of which is sought here, and nor is any barrier.", "known_errors": ["Our check against measurements, mostly quoted ones, had only lone atoms in pure metals, with no halogen and only two on a lattice site. It added the interstitials' zero-point energies. For the deepest H's energy against the enthalpy of solution in the bulk, in 14 cases (H), rev-vdW-DF2 was off by a mean 0.11 eV (24% of their mean size), and by 21% in the changes between them, which met our mark. The first figure is 42% in RPBE, 52% in BEEF-vdW and 23% in r²SCAN+rVV10. For the face's state against the deepest, beside the enthalpy of segregation, in 15 cases (C, S, Si and H), rev-vdW-DF2 was off by a mean 0.29 eV (23% of their mean size), and by 56% in the changes between them, which missed our mark. The first figure is 25% in RPBE, 25% in BEEF-vdW and 30% in r²SCAN+rVV10. Those on a lattice site were off by 0.70 eV (50%) and 0.75 eV (79%), against measurements that we had marked beforehand as weak.", "In random samples, the differences between a case's states and tops moved by a mean 0.01 eV (1% of their mean size) and at most 0.10 eV, in 174 cases, with two more k-points each way in rev-vdW-DF2. Lone atoms' formation energies then moved by a mean 0.01 eV (1% of their mean size) and at most 0.14 eV, in 171 cases. The Bader charges' grid wasn't tested.", "Our DFT code, a second code with its own datasets, differed on the energies between states and tops by a mean 0.02 eV (1% of their mean size) and at most 0.14 eV, in 122 cases, and in r²SCAN+rVV10 by a mean 0.02 eV (1% of their mean size) and at most 0.15 eV, in 122 cases. It didn't repeat the formation energies.", "On lattice sites, a larger slab moved those differences in rev-vdW-DF2 by a mean 0.11 eV (13% of their mean size) and at most 0.53 eV, in 18 cases, and the formation energies by a mean 0.09 eV (5% of their mean size) and at most 0.59 eV, in 20 cases.", "Between the atoms, a larger slab moved those differences in rev-vdW-DF2 by a mean 0.08 eV (4% of their mean size) and at most 0.37 eV, in 9 cases, and the formation energies by a mean 0.05 eV (4% of their mean size) and at most 0.20 eV, in 9 cases.", "With three times the starts, on the same potential, 1 of 119 states and 1 of 15 tops were new or over 0.05 eV lower."], "sites": [{"site_under_the_outermost_atoms_Å": 0.7, "the_guest_lies": "in the site", "formation_energy_eV": {"rev-vdW-DF2": -0.2, "RPBE": -0.11, "BEEF-vdW": -0.11, "r²SCAN+rVV10": -0.11, "range": "0.09 eV, 68% of their mean size", "signs": "agree"}, "energy_over_that_at_4.1_Å_eV": {"rev-vdW-DF2": -0.33, "RPBE": -0.34, "BEEF-vdW": -0.35, "r²SCAN+rVV10": -0.38, "range": "0.05 eV, 14% of their mean size", "signs": "agree"}, "in_rev-vdW-DF2": {"move_off_the_site_Å": 0.22, "height_over_the_clean_face's_outermost_atoms_Å": -0.53, "nearest_neighbours_Å": {"Si": [2.66, 2.68, 2.7, 2.72, 2.77, 2.82, 2.82, 2.85], "Nb": [3.26]}, "bader_charge_e": 1.25, "largest_move_of_a_film_atom_Å": 0.17, "it_and_its_neighbours_Å": "Zr 0.00 0.00 -0.53; Si 0.23 2.58 0.05; Si 1.22 -1.93 -1.93; Si 2.45 -0.97 0.03; Si -1.20 -0.75 -2.85; Si -2.53 -1.00 0.03; Si 2.42 1.19 -1.38; Si -2.43 1.16 -1.39; Si -0.05 2.18 -2.37; Nb -1.20 -2.96 -1.19"}}, {"site_under_the_outermost_atoms_Å": 1.2, "the_guest_lies": "in the site", "formation_energy_eV": {"rev-vdW-DF2": -0.32, "RPBE": -0.22, "BEEF-vdW": -0.23, "r²SCAN+rVV10": -0.24, "range": "0.10 eV, 40% of their mean size", "signs": "agree"}, "energy_over_that_at_4.1_Å_eV": {"rev-vdW-DF2": -0.45, "RPBE": -0.45, "BEEF-vdW": -0.47, "r²SCAN+rVV10": -0.51, "range": "0.06 eV, 13% of their mean size", "signs": "agree"}, "in_rev-vdW-DF2": {"move_off_the_site_Å": 0.22, "height_over_the_clean_face's_outermost_atoms_Å": -0.97, "nearest_neighbours_Å": {"Si": [2.68, 2.7, 2.74, 2.75, 2.76, 2.78, 2.88, 2.96], "Nb": [3.23, 3.28]}, "bader_charge_e": 1.25, "largest_move_of_a_film_atom_Å": 0.23, "it_and_its_neighbours_Å": "Zr 0.00 0.00 -0.97; Si -1.27 -1.92 -2.34; Si 1.19 -0.82 -3.24; Si -2.47 -1.02 -0.36; Si 2.38 1.02 -1.89; Si -1.30 2.21 0.06; Si -2.43 1.03 -1.85; Si 2.57 -1.14 -0.35; Si -0.06 2.25 -2.88; Nb 1.16 3.01 -0.74; Nb 1.14 -3.02 -1.57"}}, {"site_under_the_outermost_atoms_Å": 3.3, "the_guest_lies": "in the site", "formation_energy_eV": {"rev-vdW-DF2": 0.01, "RPBE": 0.07, "BEEF-vdW": 0.04, "r²SCAN+rVV10": 0.02, "range": "0.06 eV, of values near zero", "signs": "too near zero to tell"}, "energy_over_that_at_4.1_Å_eV": {"rev-vdW-DF2": -0.12, "RPBE": -0.16, "BEEF-vdW": -0.19, "r²SCAN+rVV10": -0.25, "range": "0.13 eV, 72% of their mean size", "signs": "agree"}, "in_rev-vdW-DF2": {"move_off_the_site_Å": 0.18, "height_over_the_clean_face's_outermost_atoms_Å": -3.1, "nearest_neighbours_Å": {"Si": [2.67, 2.71, 2.72, 2.75, 2.79, 2.79, 2.87, 2.87, 2.92, 2.95], "Nb": [3.15, 3.24, 3.24]}, "bader_charge_e": 1.23, "largest_move_of_a_film_atom_Å": 0.75, "it_and_its_neighbours_Å": "Zr 0.00 0.00 -3.10; Si 0.03 2.58 -2.43; Si 1.25 -1.93 -4.54; Si -1.14 -0.76 -5.45; Si 2.40 -1.11 -2.35; Si -2.32 1.15 -4.14; Si 0.14 -2.24 -1.44; Si 0.00 2.16 -4.98; Si -2.54 -1.13 -2.38; Si 0.09 1.11 -0.40; Si 2.52 1.14 -4.12; Nb -2.38 1.40 -1.58; Nb -1.14 -2.96 -3.73; Nb 2.47 1.40 -1.53"}}, {"site_under_the_outermost_atoms_Å": 4.1, "the_guest_lies": "in the site", "formation_energy_eV": {"rev-vdW-DF2": 0.13, "RPBE": 0.23, "BEEF-vdW": 0.24, "r²SCAN+rVV10": 0.27, "range": "0.14 eV, 64% of their mean size", "signs": "agree"}, "in_rev-vdW-DF2": {"move_off_the_site_Å": 0.03, "height_over_the_clean_face's_outermost_atoms_Å": -4.12, "nearest_neighbours_Å": {"Si": [2.66, 2.67, 2.68, 2.7, 2.77, 2.78, 2.78, 2.86, 2.87, 2.88], "Nb": [3.2, 3.26, 3.27, 3.29]}, "bader_charge_e": 1.19, "largest_move_of_a_film_atom_Å": 0.07, "it_and_its_neighbours_Å": "Zr 0.00 0.00 -4.12; Si 1.20 2.01 -2.85; Si -0.07 -2.52 -4.98; Si 0.03 -0.28 -6.78; Si -1.23 0.79 -1.84; Si 2.36 1.14 -5.00; Si 0.04 2.16 -5.87; Si -2.39 -1.11 -3.23; Si 2.48 -1.11 -3.22; Si -0.02 -2.21 -2.29; Si -2.49 1.14 -5.00; Nb 1.19 -0.22 -1.16; Nb 2.39 -1.38 -5.85; Nb -2.42 -1.37 -5.85; Nb -1.20 3.03 -3.71"}}], "run_times": ["rev-vdW-DF2 single points on a crystal at several volumes in VASP, 3 runs (1 to 9 atoms): 289 to 774 s each on 16 vCPUs (AMD EPYC, Intel Xeon).", "RPBE single points on a crystal at several volumes in VASP, 3 runs (1 to 9 atoms): 25 to 153 s each on 16 vCPUs (AMD EPYC, Intel Xeon).", "BEEF-vdW single points on a crystal at several volumes in VASP, 3 runs (1 to 9 atoms): 356 to 795 s each on 16 vCPUs (AMD EPYC, Intel Xeon).", "r²SCAN+rVV10 single points on a crystal at several volumes in VASP, 3 runs (1 to 9 atoms): 96 to 637 s each on 16 vCPUs (AMD EPYC).", "a search with the learned potential PET-MAD, 5 runs (76 atoms): 57 to 123 s each on 16 vCPUs (AMD EPYC, Intel Xeon).", "rev-vdW-DF2 relaxation of a slab in VASP, with the learned potential PET-MAD choosing the steps, 8 runs (76 atoms): 685 to 1,921 s each on 16 vCPUs (AMD EPYC, Intel Xeon).", "rev-vdW-DF2 single point on a slab in VASP, with Bader's charges by critic2, 6 runs (76 atoms): 550 to 881 s each on 16 vCPUs (AMD EPYC, Intel Xeon).", "RPBE, BEEF-vdW and r²SCAN+rVV10 single points on a slab in VASP, 5 runs (76 atoms): 2,449 to 5,472 s each on 16 vCPUs (AMD EPYC, Intel Xeon).", "rev-vdW-DF2 test for spin in VASP, 5 runs (76 atoms): 903 to 3,817 s each on 16 vCPUs (AMD EPYC, Intel Xeon)."]}